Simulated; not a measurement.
{"series": "Defects on O's site in SnO2, at a charge of −1, as scatterers of heat", "what_changes": "the guest", "about": "These values are gathered from the members' own records, and the series may have further members that aren't given here. A pair of members is compared in the methods that have both. The methods disagree on it if two put it in opposite orders, each by more than any stated margin, and it's otherwise too close to tell if one is within that margin. Signs are counted likewise. A percentage is null where the mean size is within the margin. Agreement between methods doesn't show that they're right.", "quantities": [{"quantity": "the thermal resistivity that 1e20 defects per cm³ add at 300 K, in m K/kW", "methods_and_checks": ["Each value is from VASP's force constants in that method, our T-matrix for one defect, and phono3py's Boltzmann equation, with our own sum over the three lowest branches. HSE06 and PBEsol take part of their force constants from r²SCAN, so the three aren't independent. Scattering by free carriers is left out, and for dopants that give them the measured added resistivity is typically four times r²SCAN's. For other impurities r²SCAN's is typically off by a factor of 1.6, either way. Both missed our pass mark of 1.5. Defects nearly always lower the conductivity, so the tally of signs says little here."], "members": [{"member": "C", "r²SCAN": 2.23, "HSE06": 2.1, "PBEsol": 2.86}, {"member": "N", "r²SCAN": 1.21, "HSE06": 1.16, "PBEsol": 1.62}], "agreement": {"all methods": {"on_each_member's_sign": {"agree": 2, "disagree": 0}, "on_each_pair's_order": {"agree": 1, "disagree": 0}}, "HSE06 against r²SCAN": {"on_each_member's_sign": {"agree": 2, "disagree": 0}, "on_each_pair's_order": {"agree": 1, "disagree": 0}, "mean_difference": -0.09, "mean_absolute_difference_as_percent_of_the_mean_size": 5.2, "mean_absolute_difference_in_changes_between_members_as_percent_of_their_mean_size": 7.8}, "PBEsol against r²SCAN": {"on_each_member's_sign": {"agree": 2, "disagree": 0}, "on_each_pair's_order": {"agree": 1, "disagree": 0}, "mean_difference": 0.52, "mean_absolute_difference_as_percent_of_the_mean_size": 30.2, "mean_absolute_difference_in_changes_between_members_as_percent_of_their_mean_size": 21.6}}}, {"quantity": "the fall in the conductivity, as a mean over directions, at 300 K with 1e20 defects per cm³, in per cent", "methods_and_checks": ["Each value is from VASP's force constants in that method, our T-matrix for one defect, and phono3py's Boltzmann equation, with our own sum over the three lowest branches. HSE06 and PBEsol take part of their force constants from r²SCAN, so the three aren't independent. Scattering by free carriers is left out, and for dopants that give them the measured added resistivity is typically four times r²SCAN's. For other impurities r²SCAN's is typically off by a factor of 1.6, either way. Both missed our pass mark of 1.5. Defects nearly always lower the conductivity, so the tally of signs says little here."], "members": [{"member": "C", "r²SCAN": 9.6, "HSE06": 9.1, "PBEsol": 9.9}, {"member": "N", "r²SCAN": 5.4, "HSE06": 5.3, "PBEsol": 5.9}], "agreement": {"margin": 1.0, "all methods": {"on_each_member's_sign": {"agree": 2, "disagree": 0}, "on_each_pair's_order": {"agree": 1, "disagree": 0}}, "HSE06 against r²SCAN": {"on_each_member's_sign": {"agree": 2, "disagree": 0}, "on_each_pair's_order": {"agree": 1, "disagree": 0}, "mean_difference": -0.3, "mean_absolute_difference_as_percent_of_the_mean_size": 4.0, "mean_absolute_difference_in_changes_between_members_as_percent_of_their_mean_size": 9.5}, "PBEsol against r²SCAN": {"on_each_member's_sign": {"agree": 2, "disagree": 0}, "on_each_pair's_order": {"agree": 1, "disagree": 0}, "mean_difference": 0.4, "mean_absolute_difference_as_percent_of_the_mean_size": 5.3, "mean_absolute_difference_in_changes_between_members_as_percent_of_their_mean_size": 4.8}}}, {"quantity": "the guest's mean stiffness against being moved alone, as a change in per cent from that of the atom that it replaces", "methods_and_checks": ["Each value is from VASP's force constants in that method, our T-matrix for one defect, and phono3py's Boltzmann equation, with our own sum over the three lowest branches. HSE06 and PBEsol take part of their force constants from r²SCAN, so the three aren't independent. Scattering by free carriers is left out, and for dopants that give them the measured added resistivity is typically four times r²SCAN's. For other impurities r²SCAN's is typically off by a factor of 1.6, either way. Both missed our pass mark of 1.5."], "members": [{"member": "C", "r²SCAN": 29.0, "HSE06": 31.0, "PBEsol": 30.0}, {"member": "N", "r²SCAN": 39.0, "HSE06": 42.0, "PBEsol": 40.0}], "agreement": {"margin": 2.0, "all methods": {"on_each_member's_sign": {"agree": 2, "disagree": 0}, "on_each_pair's_order": {"agree": 1, "disagree": 0}}, "HSE06 against r²SCAN": {"on_each_member's_sign": {"agree": 2, "disagree": 0}, "on_each_pair's_order": {"agree": 1, "disagree": 0}, "mean_difference": 2.5, "mean_absolute_difference_as_percent_of_the_mean_size": 7.4, "mean_absolute_difference_in_changes_between_members_as_percent_of_their_mean_size": 10.0}, "PBEsol against r²SCAN": {"on_each_member's_sign": {"agree": 2, "disagree": 0}, "on_each_pair's_order": {"agree": 1, "disagree": 0}, "mean_difference": 1.0, "mean_absolute_difference_as_percent_of_the_mean_size": 2.9, "mean_absolute_difference_in_changes_between_members_as_percent_of_their_mean_size": 0.0}}}]}